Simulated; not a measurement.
{"formula": "Ba2UO5", "space_group": "C2/c", "property": "band gap", "method": {"name": "HSE06, without phonons or spin–orbit coupling, but for the values that name the coupling", "program": "dft", "known_error": "In our three tests on gaps that end in an empty f level, HSE06 without spin–orbit coupling lay 0 to 1.1 eV above the measured optical gap."}, "notes": ["The change that spin–orbit coupling makes to the gap is from HSE06 made self-consistent with it.", "Coordinates of k are in the reciprocal axes of the conventional cell."], "values": {"band_gap_eV": 4.09, "gap_type": "direct", "valence_top_at": "zone-boundary point k = (0.5, 0.5, 0)", "conduction_bottom_at": "zone-boundary point k = (0.5, 0.5, 0)", "least_direct_gap_eV": 4.09, "band_gap_with_spin_orbit_eV": 3.74, "gap_type_with_spin_orbit": "indirect, but nearly direct", "least_direct_gap_with_spin_orbit_eV": 3.75}, "structure": {"cell": {"a": 12.265, "b": 5.998, "c": 8.452, "beta": 109.87}, "sites": [["Ba", "8f", 0.1676, 0.4662, 0.3322], ["U", "4a", 0, 0, 0], ["O", "4e", 0, 0.1138, 0.25], ["O", "8f", 0.1283, 0.2212, 0.0338], ["O", "8f", 0.1298, 0.2352, 0.5932]], "relaxed_in": "r²SCAN", "starting_structure": "a calculated one from the Alexandria database"}, "ground_state": {"method": "r²SCAN", "program": "dft", "energy_above_hull_meV_per_atom": 0, "band_gap_eV": 2.43, "band_gap_with_spin_orbit_eV": 2.12, "magnetic_order": "none"}, "notes_on_the_results": {"notes": ["The valence bands are as high at a point near k = (0.14, 0.45, −0.05), to within 0.01 eV."]}, "run_times": {"this_property": ["HSE06 single point with band energies, 2 runs (16 atoms): 60 s (15 k-points, bands at 3 k-points) and 2.6 min (36 k-points, bands at 5 k-points) on 16 vCPUs (AMD EPYC).", "HSE06+SOC single point with band energies (16 atoms, 15 k-points, bands at 3 k-points): 5.0 min on 16 vCPUs (AMD EPYC).", "Together these used 2.3 vCPU-hours."]}}